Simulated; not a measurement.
{"formula": "CaCuAs", "space_group": "P6_3/mmc", "property": "point defect", "of": {"defect": "Ge on As's site"}, "method": {"name": "HSE06 supercell at one k-point, with the atoms held where r²SCAN left them after a search in PBEsol, and corrected for its size", "program": "VASP 6.6.1, with our DFT code for the band gap and the permittivities, and pydefect 0.10.1 for the correction"}, "notes": ["Charges from +1 to −1 were calculated, in a supercell of 48 atoms whose images lie 10.7 Å apart. There, at one mean-value k-point, away from Γ, VASP relaxed eight defect structures with PBEsol, and then, with r²SCAN, the best at each charge that the defect held. A relaxation stops, often at its first step in the second functional, once it is predicted to gain under 4 meV more in the first or 8 meV in the second, and that gain is counted. One that runs out of steps may have up to 50 meV left. The size correction (after Kumagai and Oba) uses a static permittivity of 20 to 22 by axis.", "A shallow level's depth isn't the hybrid's own, since the model takes its mass and permittivity from the study in r²SCAN."], "caution": "Some of these results are doubtful; see the notes after them.", "values": {"host_band_gap_eV": 0.52, "stable_charges": [0, -1], "transition_levels": [{"charges": "0/-1", "above_valence_band_eV": 0.0, "below_conduction_band_eV": 0.52, "kind": "shallow acceptor"}]}, "structure": {"cell": {"a": 4.158, "c": 7.945}, "sites": [["Ca", "2a", 0, 0, 0], ["Cu", "2c", "1/3", "2/3", 0.25], ["As", "2d", "1/3", "2/3", 0.75]], "relaxed_in": "r²SCAN", "starting_structure": "a calculated one from the Materials Project"}, "ground_state": {"method": "r²SCAN", "program": "our DFT code", "energy_above_hull_meV_per_atom": 0, "magnetic_order": "none"}, "notes_on_the_results": {"notes": ["VASP then ran HSE06 on two of the defect's structures and on the perfect cell, with the atoms held. Those are the states that were stable in r²SCAN or might become so, and the hybrid hasn't tested any other charge. The valence-band top is the perfect cell's highest level, moved by r²SCAN's step from its k-point to the true top, and the gap of 0.5 eV is HSE06's by our DFT code.", "As the Fermi level rises through the gap, the defect's charge goes from 0 to −1. (0/−1) is shallow: no deeper state of its hole was found, and a hydrogen-like model with a calculated band mass of 0.2 free-electron masses binds it by under 0.01 eV. No positive state was found to be stable in the gap.", "Counting from the valence-band top, the study from r²SCAN's energies, in the same gap, has (0/−1) shallow, under 0.01 eV from the valence-band top by a hydrogen-like model.", "At a charge of −1, it has 3 Cu at 2.39 Å and 6 Ca at 3.09 Å, where As had 3 Cu at 2.40 Å and 6 Ca at 3.12 Å.", "With so narrow a gap in r²SCAN the bands are far from parabolic, so the band mass is rough, and so is a shallow level's depth. Only the nearest neighbours are listed, so longer bonds may be left out.", "The remaining notes are on the crystal's structure and ground state.", "In r²SCAN, a gap as narrow as this crystal's is often half the real one, or less."], "on_the_method": {"known_error": "Only two deep acceptors' levels were checked, which were 0.06 and 0.13 eV deeper than measured."}}, "run_times": {"this_property": ["Our DFT code, r²SCAN single point (6 atoms, 108 k-points): 4 s on 4 vCPUs (AMD EPYC).", "Our DFT code, HSE06 single point with band energies (6 atoms, 196 k-points, bands at 2 k-points): 40 s on 16 vCPUs (AMD EPYC).", "Our DFT code, r²SCAN single point with band energies (6 atoms, 196 k-points, bands at 4 k-points): 6 s on 4 vCPUs (AMD EPYC).", "Our DFT code, r²SCAN DFPT Γ-point phonons, permittivity and Born charges with their ground state (6 atoms, 256 k-points, further k-points of its own for the field's response): 41 s on 16 vCPUs (AMD EPYC).", "pydefect, finite-size charge corrections, 8 runs: 3 s each on 4 vCPUs, summing to 24 s.", "Its runs, timed or not, include those on the perfect crystal, and the semilocal search for the defect's structures."]}}